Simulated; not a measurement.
{"fragment": "Al(CH3)2Cl", "formula": "AlC2H6Cl", "covered_by": "Cl*, 7 in the cell, or 7.5 a nm²", "face": "NiAl(110)", "about": "Part of a network of reactions for the thermal atomic layer deposition of NiAl on itself. The slab was cut from the crystal at rev-vdW-DF2's lattice (a = 2.881 Å), and is 6.2 Å thick, with its lowest 50% of atoms held and Al and Ni outermost. In rev-vdW-DF2 it had the lowest surface energy of 8 endings of 5 low-index faces that aren't polar, each in its smallest cell, at chemical potentials midway between those of the film's equilibria with its two neighbouring solids. In rev-vdW-DF2's tests of this slab with Cl, CO and an adatom, a finer k-mesh than the energies' moved an energy of adsorption by up to 0.02 eV (1.2%), a wider cell (where the site was the same) by 0.01 eV (1.1%), and more held layers by 0.04 eV (2.9%), where the percentages are of those energies' mean size.", "method": "Plane-wave PAW DFT in our DFT code. rev-vdW-DF2 made the structures and vibrations, from starts that learned potentials proposed, and r²SCAN+rVV10, optB88-vdW and RPBE are single points on those structures. optB88-vdW is close kin to rev-vdW-DF2, so their agreement shows little. RPBE has no dispersion, so it binds large fragments too weakly, to the slab and to each other. A star marks what is adsorbed. Energies are electronic, with no zero-point energy unless they say so. PET-MAD ran with D3 dispersion. The slab is Al32Ni32, with its lowest 32 atoms held, in a cell of 0.94 nm² by 27.5 Å, with a dipole correction. Its k-mesh is 2×2 shifted for structures and 3×3 for energies, which are extrapolated from a Gaussian smearing of 0.2 eV. Each energy had a search for lower electronic states. rev-vdW-DF2's also tested for a magnet, and the other methods have spin only where it found one. In a bond or a structure the slab's atoms are marked (s) and the layer's (l), and z is from the slab's highest atom under the layer alone. Atoms count as bonded within 1.22 times the sum of their covalent radii plus 0.1 Å, and hollows of different stacking aren't told apart. Wavenumbers are with the slab held still, so by the reduced mass the stretch of a bond to one of its atoms is too low, by up to about half where that atom is much the lighter. The layer is held still too, so the stretch of a heavy atom's bond to one of its light atoms can be several times too low. The layer's copies are spectators, and whatever the equation names is added to them. Every structure has that same count, which stay whole on the slab but are arranged anew, and its energy is taken against the layer alone, as its own search arranged it, which needn't be the lowest way. What is added can squeeze the spectators into the rest of a small cell, which can cost more than on a wide face at this coverage. Only a metal atom that is added, bare or in a complex, may bond to spectators, and not if one of its ligands is their like. Any other bond to one counts as another species, and so as another step. Whether such a layer would form, or last at a process's temperature, isn't tested here.", "the_layer_alone_in_rev-vdW-DF2": {"copies_by_their_bonds": {"Cl to 2 Al and 1 Ni": 7}}, "known_errors": ["Against 9 binding energies of H, O and small molecules on Ru, Rh and Ir, derived from measurements, the mean absolute error was 0.33 eV (29% of the mean size) in rev-vdW-DF2, 0.49 (43%) in r²SCAN+rVV10, 0.33 (29%) in optB88-vdW and 0.29 (25%) in RPBE. In rev-vdW-DF2, all of them were too strong. RPBE's error is mostly that of NH₃ and two alkanes, which it binds too weakly or not at all. In rev-vdW-DF2, 7 differences between them of over 0.2 eV (0.61 on average) were 25% off, and 100% had the right sign. So rev-vdW-DF2 missed our pass mark (0.2 eV and 25%, with differences under 50% off and 85% right in sign). Trends between faces are barely tested. No measured case had a halogen, a precursor or a large ligand, or was on Mo or a compound.", "In all 26 whole reactions that were checked against tabulated enthalpies (of metal halides, carbonyls and RuO₄), all four methods put the way from the gaseous precursor to the film too far uphill, by a mean 1.6 to 1.9 eV a molecule (47% to 57% of the mean size). Their spread doesn't show this error, and how it's shared among the steps is unknown.", "That check is of clean faces. Among spectators only two values were checked, water's binding among O on Ru and CO's barrier to burning among O on Rh (with 0.44 of a layer, against the measured 0.5), and the mean absolute error was 0.18 eV (20% of the mean size) in rev-vdW-DF2, 0.33 (37%) in r²SCAN+rVV10, 0.18 (21%) in optB88-vdW and 0.27 (30%) in RPBE. These are too few for a pass.", "A lower arrangement may exist. A fragment that is no step's reactant has seldom had such a start.", "Of 161 random states and tops on covered faces, a search twice as long from another seed found one lower by over 0.1 eV for 29 (18%), by 1.12 eV at most, and only a higher one for 25. It found one for 1 of the 2 that had none.", "In 14 random cases with no spin in the narrower cells, VASP's r²SCAN+rVV10 gave the saddles' heights over their two ends within 0.008 eV of this program's on average (1.0% of their mean size), and 0.04 eV at worst."], "search": "The learned potential PET-MAD relaxed 56 starts, and then 48 changes to the lowest. The starts brought the free molecule down onto the layer or into a hole in it, or took its poses from the clean face, so a lower form may lie behind a barrier. Some were set aside, as it bonded to a spectator (35 starts). Another learned potential relaxed the lowest again. DFT relaxed 6 of the proposed structures.", "reaction": "Al(CH3)2Cl(g) → Al(CH3)2Cl*", "its_energy_eV": {"covered": {"rev-vdW-DF2": -0.24, "r²SCAN+rVV10": -0.36, "optB88-vdW": -0.32, "RPBE": 1.31, "range": "1.67 eV, 300% of their mean size (0.12 eV without RPBE)", "signs": "differ, but only by RPBE's"}, "clean": {"rev-vdW-DF2": -1.16, "r²SCAN+rVV10": -1.28, "optB88-vdW": -1.21, "RPBE": -0.26}}, "rise_from_the_clean_face_eV": {"rev-vdW-DF2": 0.92, "r²SCAN+rVV10": 0.92, "optB88-vdW": 0.89, "RPBE": 1.57, "range": "0.68 eV, 63% of their mean size (0.03 eV without RPBE)", "signs": "agree"}, "in_rev-vdW-DF2": {"bonded": "Al to 1 Ni; Cl to 1 Al", "bonded_on_the_clean_face": "Al to 1 Al and 1 Ni; Cl to 1 Al", "bonds_to_the_slab_Å": {"Al1–Ni(s)": [2.72], "Cl10–Al(s)": [2.33]}, "own_bonds_Å": {"Al1–C2": 1.98, "Al1–C6": 1.98, "Al1–Cl10": 2.38}, "bader_charge_e": -0.15, "bader_charges_e": {"Al1": 2.05, "C2": -0.69, "C6": -0.67, "Cl10": -0.83}, "work_function_eV": {"the_layer_alone": 5.04, "with_it": 5.45}, "to_the_nearest_spectators_Å": ["H4–Cl(l) 2.49", "H7–Cl(l) 2.50", "H4–Cl(l) 2.66"], "structure_Å": "Al1 0.00 0.00 2.52; C2 -1.24 -1.15 3.53; H3 -1.22 -0.69 4.54; H4 -2.29 -1.29 3.26; H5 -0.78 -2.15 3.64; C6 1.47 0.18 3.84; H7 2.46 0.59 3.61; H8 1.02 0.81 4.62; H9 1.61 -0.82 4.27; Cl10 -0.90 2.21 2.48; Ni(s) 0.15 0.06 -0.20; Al(s) -0.67 2.41 0.18; Cl(l) -3.81 -0.10 1.68; Cl(l) 2.84 2.19 1.72; Cl(l) -2.65 -3.25 1.50"}, "doubts": ["Some of these results are doubtful; see the notes after them."], "notes_on_the_results": {"doubts": ["In rev-vdW-DF2 4 of 6 starts of Al(CH3)2Cl* didn't stay as they were. The lowest of those bonded to a spectator, or changed or pushed off one, 0.72 eV below the given state, which may be short-lived."]}, "run_times": ["a search for a fragment's layers with the learned potential PET-MAD (80 atoms): 1,263 s on 16 vCPUs (AMD EPYC).", "anneals by molecular dynamics, and relaxations with a learned potential, and not DFT (71 atoms): 109 s on one shared H100.", "relaxations with a learned potential, and not DFT, 2 runs (71 to 81 atoms): 2 to 5 s each on one shared H100.", "rev-vdW-DF2 relaxation of a slab in our DFT code, 11 runs (71 to 81 atoms): 41 to 537 s each on 16 vCPUs (AMD EPYC, Intel Xeon).", "rev-vdW-DF2 single point on a slab in our DFT code, with a search for lower electronic states, 4 runs (71 to 81 atoms): 40 to 352 s each on 16 vCPUs (AMD EPYC, Intel Xeon).", "a search for a fragment's poses with the learned potential PET-MAD (74 atoms): 633 s on 16 vCPUs (AMD EPYC).", "a search for a fragment's poses among spectators with the learned potential PET-MAD (81 atoms): 435 s on 16 vCPUs (AMD EPYC).", "r²SCAN+rVV10 single point on a slab in our DFT code, with a search for lower electronic states, 2 runs (71 to 81 atoms): 117 to 393 s each on 16 vCPUs (AMD EPYC, Intel Xeon).", "optB88-vdW single point on a slab in our DFT code, with a search for lower electronic states, 2 runs (71 to 81 atoms): 45 to 85 s each on 16 vCPUs (AMD EPYC, Intel Xeon).", "RPBE single point on a slab in our DFT code, with a search for lower electronic states, 2 runs (71 to 81 atoms): 28 to 125 s each on 16 vCPUs (AMD EPYC, Intel Xeon).", "rev-vdW-DF2 force constants of an adsorbate by finite differences in our DFT code, 2 runs (81 atoms): 372 to 1,163 s each on 16 vCPUs (AMD EPYC, Intel Xeon)."]}